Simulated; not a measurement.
{"formula": "RbInTe", "space_group": "Cmcm", "property": "relaxed structure and formation energy", "method": {"name": "r²SCAN+rVV10", "program": "dft"}, "notes": ["A learned potential took the relaxation's first steps, and DFT finished it. No distortion of lower symmetry was looked for, except any that an order of spins or orbitals brings, so the crystal may be unstable against one.", "The values with spin–orbit coupling rest on a further run, with no atom moved. All the others leave it out.", "The hull is built from a list of measured and predicted phases of these elements, in the same method. Most of those were relaxed by a learned potential and then loosely by DFT, which in a few left the potential's cell as it was.", "The formation energy is relative to bcc Rb, fcc In and trigonal Te.", "Our list of phases has no other structure of this formula, so none was compared."], "caution": "Some of these results are doubtful; see the notes after them.", "values": {"formation_energy_eV_per_atom": -0.824, "energy_above_hull_meV_per_atom": 9, "cohesive_energy_eV_per_atom": 2.82, "band_gap_eV": 0.0, "states_at_fermi_level_per_eV_per_atom": 0.03, "unenhanced_sommerfeld_coefficient_mJ_per_K2_per_mol_of_atoms": 0.06, "density_g_per_cm3": 4.71, "volume_Å3_per_atom": 38.57, "magnetic_order": "none", "formation_energy_with_spin_orbit_eV_per_atom": -0.82, "band_gap_with_spin_orbit_eV": 0.0, "states_at_fermi_level_with_spin_orbit_per_eV_per_atom": 0.03, "dimensions_of_bonding": 3, "is_polar": false, "nearest_neighbours_Å": {"In–In": 2.93, "In–Te": 2.96, "Rb–Te": 3.61}, "neighbours": {"Rb": "5 Te (4 at 3.61 and 1 at 3.72 Å) [RbTe₅ square pyramid]", "In": "2 In at 2.93 Å and 2 Te at 2.96 Å", "Te": "2 In at 2.96 Å (98° apart) and 5 Rb (4 at 3.61 and 1 at 3.72 Å)"}, "shortest_distances_of_other_pairs_Å": {"Rb–In": 3.85}, "lowest_mixture_of_other_formulas": [{"formula": "Rb3InTe3", "space_group": "P2_1/c", "share_of_atoms": 0.778, "formation_energy_eV_per_atom": -1.07, "structure_is_by_analogy": true}, {"formula": "In", "share_of_atoms": 0.222}], "energy_above_that_mixture_meV_per_atom": 9}, "structure": {"cell": {"a": 4.456, "b": 19.05, "c": 5.453}, "sites": [["Rb", "4c", 0, 0.1737, 0.25], ["In", "4c", 0, 0.9717, 0.25], ["Te", "4c", 0, 0.3692, 0.25]], "relaxed_in": "r²SCAN+rVV10", "before_relaxation": {"source": "a calculated one from the Open Quantum Materials Database", "space_group": "Cmcm", "cell": {"a": 4.512, "b": 19.401, "c": 5.592}, "sites": [["Rb", "4c", 0, 0.173, 0.25], ["In", "4c", 0, 0.9707, 0.25], ["Te", "4c", 0, 0.3687, 0.25]]}}, "notes_on_the_results": {"notes": ["The states at the Fermi level are averaged over about 0.1 eV. Its bands overlap so little that this average may be what gives it most of them, so they and the Sommerfeld coefficient are only rough.", "The relaxed crystal is itself among the listed phases, one from OQMD.", "No moments survive from a start with parallel spins.", "It has no gap, as the valence and conduction bands overlap, by at least 0.06 eV.", "With spin–orbit coupling it has no gap, as the valence and conduction bands overlap by at least 0.06 eV. Without it there is none, as they overlap by at least 0.06 eV. The two overlaps come from different k-points, so a change in them needn't all be the coupling's.", "Its bands, in r²SCAN+rVV10, touch or overlap only slightly, and that functional can close a real gap."], "on_the_method": {"known_error": "On compounds with a large volume per atom in our tests, it missed measured formation enthalpies by 0.06 eV per atom and volumes by 1.7% on average. Its competing phases and elements may have used any of our builds. Put on one zero, their energies agreed within 0.13 meV per atom in nine of ten, but about one magnetic run in fifty ended in another state."}}, "run_times": {"relaxation_and_ground_state": ["The learned potential PET-MAD, first guess at the structure, which DFT may not use (6 atoms): 11 s on 4 vCPUs (Intel Xeon).", "r²SCAN+rVV10 single point, 3 runs (6 atoms): from 10 s (189 k-points, light settings) to 15 s (189 k-points, spin-polarised, light settings) on 4 vCPUs, summing to 38 s.", "r²SCAN+rVV10 relaxation, 2 runs (6 atoms): 11 s (160 k-points, 7 steps) and 15 s (450 k-points, 4 steps) on 16 vCPUs (AMD EPYC).", "r²SCAN+rVV10 single point with band energies, 2 runs (6 atoms, 216 k-points): 12 s (bands at 8 k-points) and 22 s (bands at 190 k-points) on 4 vCPUs (Intel Xeon 6975P-C).", "r²SCAN+rVV10 single point with band energies (6 atoms, 216 k-points, bands at 600 k-points): 10 s on 16 vCPUs (AMD EPYC).", "r²SCAN+rVV10 single point with density of states (6 atoms, 100 k-points, 800-point k-mesh for the density of states): 13 s on 4 vCPUs (AMD EPYC 9R45).", "r²SCAN+rVV10+SOC single point with density of states (6 atoms, 100 k-points, 800-point k-mesh for the density of states): 70 s on 4 vCPUs (Intel Xeon Platinum 8259CL).", "r²SCAN+rVV10+SOC single point with band energies (6 atoms, 100 k-points, bands at 11 k-points): 19 s on 4 vCPUs (Intel Xeon 6975P-C).", "Together these used 22 vCPU-minutes."]}}